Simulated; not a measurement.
{"formula": "LiNbO3", "space_group": "Pnma", "property": "relaxed structure and formation energy", "method": {"name": "r²SCAN", "program": "dft", "known_error": "On oxides and halides in our tests, it missed measured formation enthalpies by 0.07 eV per atom and volumes by 1% on average. Its competing phases and elements may have used any of our builds. Put on one zero, their energies agreed within 0.13 meV per atom in nine of ten, but about one magnetic run in fifty ended in another state."}, "notes": ["The hull is built from a list of measured and predicted phases of these elements, in the same method. Most of those were relaxed by a learned potential and then loosely by DFT, which in a few left the potential's cell as it was.", "In our tests the cohesive energies of 22 transition metals missed by 0.4 eV per atom on average, and a compound carries its elements' errors in proportion.", "A label such as O1 counts that element's sites, in the structure's order.", "The formation energy is relative to bcc Li, bcc Nb and O₂ molecules.", "The gap in r²SCAN is typically 20 to 30% too narrow, by our tests."], "structure": {"cell": {"a": 5.411, "b": 7.534, "c": 5.174}, "sites": [["Li", "4c", 0.0055, 0.25, 0.4994], ["Nb", "4a", 0, 0, 0], ["O", "4c", 0.4662, 0.25, 0.6177], ["O", "8d", 0.1903, 0.5597, 0.6843]], "relaxed_in": "r²SCAN", "before_relaxation": {"source": "a calculated one from the Open Quantum Materials Database", "space_group": "Pnma", "cell": {"a": 5.393, "b": 7.508, "c": 5.161}, "sites": [["Li", "4c", 0.0315, 0.25, 0.4986], ["Nb", "4a", 0, 0, 0], ["O", "4c", 0.4545, 0.25, 0.6244], ["O", "8d", 0.1842, 0.5642, 0.6778]]}}, "values": {"formation_energy_eV_per_atom": -2.759, "energy_above_hull_meV_per_atom": 38, "cohesive_energy_eV_per_atom": 6.07, "band_gap_eV": 2.99, "gap_is_direct": false, "least_direct_gap_eV": 3.04, "density_g_per_cm3": 4.66, "volume_Å3_per_atom": 10.54, "magnetic_order": "none", "dimensions_of_bonding": 3, "is_polar": false, "nearest_neighbours_Å": {"Nb–O": 1.98, "Li–O": 1.99}, "neighbours": {"Li": "8 O (3 at 1.99 to 2.02 and 5 at 2.57 to 2.72 Å) [1 more O at 2.98 Å]", "Nb": "6 O (4 at 1.98 and 2 at 1.99 Å) [NbO₆ octahedron]", "O1": "2 Nb at 1.99 Å and 2 Li at 1.99 and 2.57 Å", "O2": "2 Nb at 1.98 Å and 3 Li (1 at 2.02, 1 at 2.71 and 1 at 2.72 Å)"}, "shortest_distances_of_other_pairs_Å": {"Li–Nb": 3.2, "Li–Li": 3.74, "Nb–Nb": 3.74}, "lowest_mixture_of_other_formulas": [{"formula": "LiNb3O8", "space_group": "P2_1/c", "share_of_atoms": 0.6, "formation_energy_eV_per_atom": -2.864, "structure_is_from": "the Materials Project"}, {"formula": "Li3NbO4", "space_group": "I-43m", "share_of_atoms": 0.4, "formation_energy_eV_per_atom": -2.628, "structure_is_from": "the Materials Project"}], "energy_above_that_mixture_meV_per_atom": 11}, "measured": ["Measured on LiNbO3 (R3c): band gap 4.0 eV (approximate).", "Measured on LiNbO3 (R3c): density 4.7 g/cm³ (single crystal, Li-deficient).", "Measured on LiNbO3 (trigonal 3m, R3c): density 4.64 g/cm³ (single crystal).", "Measured on LiNbO3 (R3c): formation enthalpy -1338 kJ/mol.", "Measured on LiNbO3 (rhombohedral, R3c): formation enthalpy -1342 kJ/mol (powder, 298 K, oxide melt solution calorimetry with thermochemical cycle).", "Measured on LiNbO3 (R3c): smallest direct gap 4.12 eV (optical absorption).", "Measured on LiNbO3 (R3c): smallest direct gap 3.8 eV (single crystal, optical absorption).", "Measured on LiNbO3 (R3c): smallest direct gap 4.3 eV (single crystal, 298 K, direct transition).", "Measured on LiNbO3 (R3c): volume 10.62 Å³/atom (300 K, diffraction).", "Measured on LiNbO3 (R3c): volume 10.62 Å³/atom (293 K, diffraction).", "Measured on LiNbO3 (R3c): volume 10.61 Å³/atom (293 K, diffraction)."], "notes_on_the_results": {"notes": ["DFT reaches this structure both by itself and after a learned potential has taken the relaxation's first steps. No distortion of lower symmetry was looked for, except any that an order of spins or orbitals brings, so the crystal may be unstable against one.", "Through its 8 O, Li shares faces with 2 Nb, edges with 4 Li and 4 Nb, and corners with 6 Li and 2 Nb. Through its 6 O, Nb shares faces with 2 Li, edges with 4 Li, and corners with 2 Li and 6 Nb (Nb–O–Nb 142 to 143°).", "The crystal lies 38 meV per atom above another structure of this formula, a measured one (COD 2101175) in space group R3c. That structure has a formation energy of −2.797 eV per atom and 10.6 Å³ per atom, and is listed with 10 atoms in its primitive cell. On its own mesh of k-points, that structure's gap is 4.0 eV in r²SCAN.", "No moments survive from a start with parallel spins.", "The band gap is indirect, from a point near k = (0.13, 0.33, 0.22) to Γ. The least direct gap lies at Γ. Here k is in the reciprocal axes of the conventional cell."]}, "run_times": {"relaxation_and_ground_state": ["The learned potential PET-MAD, first guess at the structure, which DFT may not use (20 atoms): 14 s on 4 vCPUs (AMD EPYC).", "r²SCAN single point, 3 runs (20 atoms): from 15 s (200 k-points) to 17 s (54 k-points, spin-polarised) on 4 vCPUs (AMD EPYC), summing to 49 s.", "r²SCAN relaxation (20 atoms, 54 k-points, 6 steps): 9 s on 16 vCPUs (AMD EPYC).", "r²SCAN relaxation (20 atoms, 36 k-points, 5 steps): 12 s on 4 vCPUs (AMD EPYC).", "r²SCAN single point with band energies (20 atoms, 54 k-points, bands at 73 k-points): 9 s on 16 vCPUs (AMD EPYC).", "r²SCAN single point with band energies (20 atoms, 54 k-points, bands at 43 k-points): 16 s on 4 vCPUs (AMD EPYC).", "Together these used 11 vCPU-minutes."]}}